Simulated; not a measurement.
{"property": "capture of carriers at a defect's level", "host": "monoclinic HfO₂", "formula": "HfO2", "space_group": "P2_1/c", "defect": "C on a site of O next to La on a site of Hf", "symbol": "C_O–La_Hf", "level": "(-2/-3)", "lies_on": "site 1 of O's 2 kinds (4 Hf at a mean 2.20 Å in the crystal)", "series": ["Capture at the levels of C_O–La_Hf in monoclinic HfO₂", "Capture at the (-2/-3) level of C_O in monoclinic HfO₂, alone and with a neighbouring defect", "Capture at the (-2/-3) level of La_Hf in monoclinic HfO₂, alone and with a neighbouring defect"], "method": "Every value is calculated by DFT, and not measured, in our plane-wave PAW DFT code. Each is under its method's name: the screened hybrid HSE06; DD-r²SCAN, which is r²SCAN with a share of 1/ε∞ = 0.22 of unscreened exact exchange; the middle-range hybrid HISS; or plain r²SCAN, whose gap is too narrow. The cell has 144 sites, on r²SCAN's lattice, with one mean-value k-point and smooth cutoffs centred on 510 eV (HSE06 and HISS) and 540 eV (DD-r²SCAN and r²SCAN). Each charge's start came from a search of many sites, shapes and spins in r²SCAN and HSE06, on an earlier build. HSE06 relaxed those starts. To find two states that a downhill path joins, one charge's structure is then given the other charge and relaxed. Each method relaxed both states at those spins, and followed each along the line through the minima, with closed shells kept unpolarised. Lower electronic states were searched for at both minima's structures, and not at the other points. The points take a looser SCF tolerance than the default, which moved a test's energy by under 0.2 meV. Where the carrier leaves its orbital on the defect, the difference of the two curves is extended as a straight line. Levels have Kumagai and Oba's correction (Phys. Rev. B 89, 195205), and count from that method's own band edges. The ions beyond the cell are added, as a second vibration that a point charge displaces, to the relaxation energies, Huang–Rhys factors, light, barriers and cross-sections. Cross-sections follow Alkauskas, Yan and Van de Walle (Phys. Rev. B 90, 075202), on each method's anharmonic curves. All take HSE06's electron–phonon coupling with the bands within 26 meV of the edge, uncorrected for the cell's charge, and a point charge's Sommerfeld factor at HSE06's harmonic mean mass. That analysis is by our own code. There is no spin–orbit coupling, dispersion term, vibrational entropy or narrowing of the gap by vibrations.", "lab_check": {"result": "This kind missed most of the marks that were set before it was compared with measurements. Only its levels passed. The figures are HSE06's, mostly for Si, Ge and GaN, and no gate oxide or silicon nitride was checked.", "levels": "Passed in HSE06 and DD-r²SCAN, and missed in the other two. 55 of 57 were found, and missed by 0.13 eV on average (10% of the gap), and by up to 0.67. DD-r²SCAN's missed by 0.13, HISS's by 0.18 and r²SCAN's by 0.28. Differences within a host missed by 0.14 eV, which is 90% of their mean size, though those over 0.2 eV had the right sign in 93% of pairs. The only three in oxides (Ga₂O₃ and ZnO) were all about 0.4 eV too shallow (34 to 71% of their depth). HSE06's gaps of GaN and AlN are 8% too narrow, and the other hybrids' 5 to 16% too wide. Oxides' gaps may be further off.", "relaxation_energies": "Missed. 20 were too large by 0.17 eV on average (53% of the measured mean), as an offset and not a factor, and the other hybrids' were larger still. In GaN about 0.07 eV of that comes from how the measured ones are defined. Changes within a host were good to 28%, and those over 0.1 eV had the right sign in 96% of pairs. Ten phonon energies were 37% too low, largely as they leave out the ions beyond the cell.", "light": "Missed. All 16 energies were too low, by 0.45 eV on average (17%; DD-r²SCAN's missed by 12% and HISS's by 11%) and by up to 1.3 in ZnO, though changes over 0.2 eV within a host all had the right sign. Ten widths in GaN were within 11% on average, but their order was unreliable.", "cross_sections": "Missed badly. 30 of 44 got a value. The 16 that release under three times their relaxation energy were off by a median factor of 10, and by up to 10⁵. The other 14 were off by a median factor of about 6,000, and by up to 10¹⁰ or more, nearly all too low, as were all 7 at attractive centres.", "barriers": "Missed. The cross-sections' own had a value for only 11, which missed by 0.02 eV on average, or as much as their size. Of the 16 classical barriers on the curves, 8 were under 0.1 eV, and the rest were 0.12 to 2.3 eV. So a high barrier or a small cross-section here doesn't show that the real capture is slow."}, "known_error": "A random sample, of 69 levels of 25 defects, was repeated in HSE06 in a cell about twice as large, at one k-point. In gaps over 2 eV the levels moved by 0.3% of the gap on average, the relaxation energies by 1.5% of their mean and the barriers by 5% of theirs. In narrower gaps those were 1.3%, 7% and 27%, the last mostly in a few cases. Cross-sections typically moved under twofold, but at worst by over 10⁵ (in Ge). By the later, fuller set of those repeats, about one in nine distances between the minima, and one in seven Huang–Rhys factors, moved by 10% or more. Searching 26 crossings in all coordinates changed their barriers by about 20% of their mean, and lowered 5 by over 0.1 eV. In a small cell, VASP's HSE06 repeated 172 sums of the two relaxation energies to 0.3% of their mean in the wider gaps, and to 0.5% in the narrower. In one more it ended in another electronic state, and was 55% higher. A barrier that rests on an extended curve is rough. Searching 61 defects again, with three times the random moves, found a lower state at 7 of their 183 stable charges (4%).", "definitions": "Q is the mass-weighted distance along the straight line from the higher charge's minimum (x = 0) to the lower's (x = 1). A charge's relaxation energy is its energy at the other's structure above its own minimum. Its phonon energy is from the cell's curvature along Q about that minimum, and its Huang–Rhys factor counts the phonons in its relaxation. A barrier on the curves is the least classical energy at which the two states meet, with the carrier at its band's edge. Tunnelling or a crossing off the line can make a real activation energy far lower, and a repulsive centre's field adds to it. Marcus's is (released − λ)²/4λ, for the mean relaxation energy λ, where the two are within twofold. A capture is inverted if it releases more than the final charge's relaxation energy. Light's energies are vertical ones, between the level and that band's edge. They're given where they lie in the gap and both charges keep the carrier on the defect, and don't show that it glows. A width is at half height, for a Gaussian. It takes one vibration along the line for all those in the cell, and so is narrower than they would give wherever soft and stiff ones both take part. A cross-section is for direct capture by many phonons alone, into one final structure, and is the coefficient over √(3kT/m), with the density-of-states mass. It leaves out capture through excited or hydrogen-like states, other vibrations, Auger capture and light, so a real one can be far larger. The carrier is taken to be in its band, though many oxides trap holes by themselves. A host's atom between the sites, with an empty site beside it, has sometimes just swung aside by about 1 Å, with its bonds whole. A small v is a vacancy.", "notes_with_values_in_HSE06_unless_they_name_another_method": ["In this host HSE06 traps a hole with no defect, about 0.11 eV from its band's edge. So a defect binds one only by as much as its level is deeper than that.", "Some of these results are doubtful; see the notes after them."], "band_gap_eV": {"HSE06": 5.72, "DD-r²SCAN": 6.58, "HISS": 6.58, "r²SCAN": 4.59}, "level_above_valence_band_eV": {"HSE06": 3.95, "DD-r²SCAN": 4.51, "HISS": 4.7, "r²SCAN": 3.21}, "distance_between_the_minima_u½Å": {"HSE06": 2.79, "DD-r²SCAN": 2.84, "HISS": 2.83, "r²SCAN": 2.75}, "longest_move_of_an_atom_Å": {"HSE06": 0.11, "DD-r²SCAN": 0.11, "HISS": 0.11, "r²SCAN": 0.11}, "part_of_each_relaxation_energy_from_ions_beyond_the_cell_eV": 0.28, "states": [{"charge": -2, "net_spin_μB": 1, "structure_in_HSE06": "One C lies on a 4-fold site of O, with 3 Hf at 2.15 to 2.20 Å, 1 La at 2.37 Å and 2 O at 2.65 to 2.76 Å. One La lies on a 7-fold site of Hf, with 6 O at 2.25 to 2.45 Å and 1 C at 2.37 Å. Those two atoms are 2.37 Å apart.", "relaxation_energy_eV": {"HSE06": 0.95, "DD-r²SCAN": 0.99, "HISS": 1.02, "r²SCAN": 0.9}, "phonon_energy_meV": {"HSE06": 26, "DD-r²SCAN": 27, "HISS": 27, "r²SCAN": 26}, "Huang_Rhys_factor": {"HSE06": 29.0, "DD-r²SCAN": 30.0, "HISS": 30.0, "r²SCAN": 27.0}}, {"charge": -3, "net_spin_μB": 0, "structure_in_HSE06": "One C lies on a 4-fold site of O, with 3 Hf at 2.08 to 2.09 Å and 1 La at 2.38 Å. One La lies on a 7-fold site of Hf, with 6 O at 2.26 to 2.44 Å and 1 C at 2.38 Å. Those two atoms are 2.38 Å apart.", "relaxation_energy_eV": {"HSE06": 0.93, "DD-r²SCAN": 0.96, "HISS": 0.99, "r²SCAN": 0.88}, "phonon_energy_meV": {"HSE06": 27, "DD-r²SCAN": 27, "HISS": 28, "r²SCAN": 26}, "Huang_Rhys_factor": {"HSE06": 27.0, "DD-r²SCAN": 28.0, "HISS": 29.0, "r²SCAN": 26.0}}], "electron_capture": {"reaction": "C_O–La_Hf(-2) + e⁻ → C_O–La_Hf(-3)", "centre": "repulsive", "energy_released_eV": {"HSE06": 1.77, "DD-r²SCAN": 2.07, "HISS": 1.87, "r²SCAN": 1.38}, "barrier_on_the_curves_eV": {"r²SCAN": 0.08}, "Marcus's_barrier_eV": {"HSE06": 0.18, "DD-r²SCAN": 0.31, "HISS": 0.19, "r²SCAN": 0.07}, "emitted_light_eV": {"HSE06": 0.84, "DD-r²SCAN": 1.11, "HISS": 0.88, "r²SCAN": 0.5}, "its_width_at_0_K_eV": {"HSE06": 0.47, "DD-r²SCAN": 0.47, "HISS": 0.48}, "absorbed_light_that_frees_the_carrier_eV": {"HSE06": 2.72, "DD-r²SCAN": 3.06, "HISS": 2.89, "r²SCAN": 2.28}, "direct_multiphonon_cross_section_at_300_K_cm²": {"HSE06": 5.7e-21, "DD-r²SCAN": 2.6e-22, "HISS": 4.6e-21, "r²SCAN": 1.1e-19}, "its_range_among_the_hybrids_in_decades": 1.3, "in_HSE06": {"coupling_eV_per_u½Å": 0.013, "coupling_taken_at": "C_O–La_Hf(-3)", "Sommerfeld_factor_at_300_K": 0.00016, "coefficient_at_300_K_cm³_per_s": 5.3e-14, "cross_section_cm²": {"150 K": 1.3e-22, "450 K": 5e-20}, "its_activation_energy_near_300_K_eV": 0.14}}, "hole_capture": {"reaction": "C_O–La_Hf(-3) + h⁺ → C_O–La_Hf(-2)", "centre": "attractive", "energy_released_eV": {"HSE06": 3.95, "DD-r²SCAN": 4.51, "HISS": 4.7, "r²SCAN": 3.21}, "barrier_on_the_curves_eV": {"DD-r²SCAN": "over 2.5", "HISS": "over 2.5"}, "Marcus's_barrier_eV": {"HSE06": 2.4, "DD-r²SCAN": "over 2.5", "HISS": "over 2.5", "r²SCAN": 1.51}, "emitted_light_eV": {"HSE06": 3.0, "DD-r²SCAN": 3.52, "HISS": 3.69, "r²SCAN": 2.31}, "its_width_at_0_K_eV": {"HSE06": 0.48, "DD-r²SCAN": 0.49, "HISS": 0.5, "r²SCAN": 0.47}, "absorbed_light_that_frees_the_carrier_eV": {"HSE06": 4.88, "DD-r²SCAN": 5.47, "HISS": 5.7, "r²SCAN": 4.09}, "doubts_on_the_cross_section": "In HSE06 the capture releases over three times its relaxation energy, where one vibration gives far too little, and other routes usually take over. The coupling along the line is very weak, as it is where symmetry forbids it, so other vibrations, or a band just past the edge, may carry the capture. An attractive centre often captures much faster through its hydrogen-like states.", "direct_multiphonon_cross_section_at_300_K_cm²": {"HSE06": "under 1e-24", "DD-r²SCAN": "under 1e-24", "HISS": "under 1e-24", "r²SCAN": "under 1e-24"}, "in_HSE06": {"coupling_eV_per_u½Å": 0.004, "coupling_taken_at": "C_O–La_Hf(-2)", "Sommerfeld_factor_at_300_K": 45.0}}, "agreement_between_methods": {"the_level_lies": {"in the gap's upper half": "HSE06, DD-r²SCAN, HISS and r²SCAN"}, "the_lower_barrier_on_the_curves_is": {"the electron's": "HSE06, DD-r²SCAN, HISS and r²SCAN"}, "the_electron's_capture_is": {"inverted": "HSE06, DD-r²SCAN, HISS and r²SCAN"}, "the_hole's_capture_is": {"inverted": "HSE06, DD-r²SCAN, HISS and r²SCAN"}, "range_of_λ_among_the_hybrids_as_percent_of_its_mean": 6}, "atoms_in_HSE06": {"orbital_that_takes_the_carrier": "By Löwdin's projections at x = 0.5 and one k-point, which can make like atoms differ, it has 50% on C1 (mostly p), 12% on La1 (mostly d), 8% on Hf1 (mostly d), 7% on Hf3 (mostly d) and 7% on Hf2 (mostly d), and 1% on the half of the atoms that is furthest from the defect.", "bonds_and_near_distances_that_change_most_Å_from_-2_to_-3": ["Hf3–C1 2.204 → 2.087", "Hf2–C1 2.198 → 2.092", "Hf3–O11 2.102 → 2.191", "Hf3–O9 2.258 → 2.336", "Hf1–C1 2.151 → 2.078", "Hf2–O10 2.119 → 2.191"], "columns": "atom | place at x = 0, in Å from the defect's middle | move to x = 1, in Å | moments at x = 0 and 1, in μB | Bader charges likewise", "nearest_atoms": ["La1 | -0.62 0.57 -0.83 | 0.00 0.02 -0.04 | 0.14 0.00 | 2.09 2.06", "Hf1 | 1.18 1.03 2.15 | -0.02 -0.10 -0.04 | 0.06 0.00 | 2.63 2.58", "Hf2 | -1.07 -1.65 1.71 | 0.07 0.04 -0.04 | 0.05 0.00 | 2.64 2.58", "Hf3 | 1.58 -2.05 -0.50 | -0.04 0.07 0.08 | 0.05 0.00 | 2.67 2.59", "O1 | -1.91 -1.14 -0.13 | -0.04 0.05 0.00 | 0.01 0.00 | -1.34 -1.34", "O2 | -2.55 1.67 -1.29 | -0.06 -0.02 0.01 | 0.01 0.00 | -1.35 -1.35", "O3 | 0.15 2.22 0.64 | -0.01 0.01 -0.01 | 0.01 0.00 | -1.39 -1.39", "O4 | -1.43 -0.16 -2.98 | -0.02 -0.01 -0.03 | 0.00 0.00 | -1.35 -1.35", "O5 | 1.07 -0.68 -2.05 | 0.01 0.00 -0.04 | 0.01 0.00 | -1.40 -1.40", "O6 | 0.61 2.21 -2.18 | 0.02 0.01 -0.01 | 0.00 0.00 | -1.39 -1.40", "O7 | 0.06 -0.60 3.41 | -0.01 0.02 0.04 | 0.03 0.00 | -1.40 -1.40", "O8 | 2.37 -2.76 1.39 | 0.07 -0.07 -0.01 | 0.03 0.00 | -1.36 -1.36", "O9 | 0.43 -3.13 -2.12 | -0.03 0.00 0.00 | 0.00 0.00 | -1.41 -1.42", "O10 | -2.85 -2.77 1.44 | 0.01 -0.02 -0.02 | 0.00 0.00 | -1.36 -1.36", "O11 | 2.77 -3.63 -1.21 | 0.00 0.02 -0.01 | 0.00 0.00 | -1.36 -1.36"]}, "curves_in_HSE06": {"columns": "x | Q in u½Å | the cell's energy in eV above its own minimum, of C_O–La_Hf(-2) | of C_O–La_Hf(-3). Brackets mark a point that the curve leaves out, as one charge's electrons are changing their state there or before it, and a dash one that wasn't obtained.", "points": ["-2.04 | -5.70 | 2.598 | (5.220)", "-1.49 | -4.16 | 1.397 | 3.672", "-0.97 | -2.71 | 0.596 | 2.374", "-0.46 | -1.29 | 0.137 | 1.347", "0.00 | 0.00 | 0.000 | 0.647", "0.25 | 0.70 | 0.041 | 0.369", "0.50 | 1.40 | 0.165 | 0.166", "0.75 | 2.09 | 0.374 | 0.042", "1.00 | 2.79 | 0.670 | 0.000", "1.46 | 4.07 | 1.445 | 0.147", "1.92 | 5.35 | 2.545 | 0.611", "2.37 | 6.63 | 3.961 | 1.413", "2.84 | 7.93 | 5.727 | 2.615"]}, "host_crystal": {"primitive_cell_Å": ["5.1136 0.0000 -0.0068", "0.0000 5.1816 0.0000", "-0.8647 0.0000 5.2237"], "supercell_matrix": [[-1, 2, -1], [1, 2, 1], [2, -1, -1]], "nearest_image_Å": 12.4, "means_over_directions_in_r²SCAN": {"optical_permittivity": 4.55, "static_permittivity": 17.6, "mean_longitudinal_optical_phonon_meV": 83}, "masses_of_one_band_and_valley_in_HSE06": {"electron": {"density_of_states": 1.6, "harmonic_mean": 1.3}, "hole": {"density_of_states": 3.1, "harmonic_mean": 2.7}}}, "notes_on_the_results": {"notes_with_values_in_HSE06_unless_they_name_another_method": ["This C_O–La_Hf(-3) lies 0.06 eV above the lowest that was found at that charge. The level between the two charges' lowest states is at 3.89 eV from the valence band's edge.", "In the search for starts this pair at -3 lay above its separated parts at every Fermi level, so there it isn't bound, and would last only while they can't move.", "When the lowest C_O–La_Hf(-3) was given a hole, it relaxed to a state 0.16 eV above the lowest C_O–La_Hf(-2)."]}, "run_times": ["HSE06 relaxation and search for lower electronic states in our DFT code, 4 runs (144 atoms): 32 to 50 s each on one H100.", "HSE06 in our DFT code: both charges' relaxations, the points of both curves, and the searches for lower electronic states (144 atoms): 276 s on one H100.", "HSE06 relaxation of the perfect supercell, and band edges in the primitive cell, in our DFT code (144 atoms): 19 s on one H200.", "HSE06 electron–phonon couplings with the band edges in our DFT code (144 atoms): 162 s on one H100.", "DD-r²SCAN in our DFT code: both charges' relaxations, the points of both curves, and the searches for lower electronic states (144 atoms): 349 s on one H100.", "DD-r²SCAN relaxation of the perfect supercell, and band edges in the primitive cell, in our DFT code (144 atoms): 17 s on one H200.", "HISS in our DFT code: both charges' relaxations, the points of both curves, and the searches for lower electronic states (144 atoms): 319 s on one H100.", "HISS relaxation of the perfect supercell, and band edges in the primitive cell, in our DFT code (144 atoms): 49 s on one H200.", "r²SCAN in our DFT code: both charges' relaxations, the points of both curves, and the searches for lower electronic states (144 atoms): 1,228 s on 32 vCPUs (Intel Xeon 6975P-C).", "r²SCAN relaxation of the perfect supercell, and band edges in the primitive cell, in our DFT code (144 atoms): 20 s on 32 vCPUs (AMD EPYC)."]}